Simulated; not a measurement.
{"formula": "Rb2LiCrI6", "space_group": "C2/m", "property": "magnetic ground state among collinear orders", "method": {"name": "r²SCAN+U+rVV10 (U = 1 eV on Cr)", "program": "dft", "known_error": "On oxides and halides with a U in our tests, it told rightly whether a magnet has a net moment or is an antiferromagnet in 158 of 184, missed measured ordered moments by 0.3 μB on average, and gave an order to 10 of 11 that really have none. Its competing phases and elements may have used any of our builds. Put on one zero, their energies agreed within 0.13 meV per atom in nine of ten, but about one magnetic run in fifty ended in another state."}, "notes": ["The moments are spins alone, and a site's is that within a sphere whose radius is about 0.4 of its atom's shortest bond.", "A label such as I2 counts that element's sites, in the structure's order.", "The values with spin–orbit coupling rest on a further run, with no atom moved and the spins started along c. All the others leave it out.", "In our tests on five chlorides and bromides, the gap in r²SCAN with a U was up to 1.5 eV too narrow.", "With spin–orbit coupling a gap in r²SCAN+U+rVV10 is usually too narrow, so it needn't be nearer the real one than the gap without."], "caution": "Some of these results are doubtful; see the notes after them.", "values": {"magnetic_order": "antiferromagnetic", "kind_of_order_is_decided_in_this_method": true, "net_moment_μB_per_formula_unit": 0.0, "site_moments_μB": {"Cr": [3.2, -3.2], "I2": [0.05, -0.05], "I1": [0.04, -0.04]}, "with_spin_orbit": {"sizes_of_spin_moments_μB": {"Cr": 3.22}}, "without_it_on_the_same_k_points": {"sizes_of_spin_moments_μB": {"Cr": 3.2}}, "list_of_orders_from_another_structure_or_filling": [{"order": "the ground state's order (spins opposed in none of the Cr–Cr pairs at 6.85 Å and 2/3 at 7.93 Å)", "energy_meV_per_magnetic_atom": -5.9}, {"order": "spins opposed in all of the Cr–Cr pairs at 6.85 Å and 2/3 at 7.93 Å", "energy_meV_per_magnetic_atom": -5.8}, {"order": "parallel spins", "energy_meV_per_magnetic_atom": 0}, {"order": "spins opposed in all of the Cr–Cr pairs at 6.85 Å and none at 7.93 Å", "energy_meV_per_magnetic_atom": 0.4}]}, "structure": {"cell": {"a": 13.514, "b": 7.971, "c": 7.006, "beta": 99.36}, "sites": [["Rb", "4i", 0.3338, 0, 0.2641], ["Li", "2a", 0, 0, 0], ["Cr", "2c", 0, 0, 0.5], ["I", "4i", 0.1672, 0, 0.7866], ["I", "8j", 0.0849, 0.2429, 0.2967]], "relaxed_in": "r²SCAN+U+rVV10 (U = 1 eV on Cr)", "starting_structure": "a calculated one, made by putting other elements into a structure from the Materials Project or the Crystallography Open Database and relaxing it with the learned potential PET-OMat"}, "ground_state": {"method": "r²SCAN+U+rVV10", "program": "dft", "energy_above_hull_meV_per_atom": 7}, "notes_on_the_results": {"notes": ["By their coarse meshes of k-points, the list's energies can be several meV off.", "The runs in the list of orders had another structure, spin state or filling of the orbitals than the ground state, so their energies don't measure the coupling of its spins.", "The crystal's relaxation began in space group P-3m1 with 10 atoms in the primitive cell, and didn't keep that symmetry.", "Spins are parallel out to 7.01 Å, and opposed in all of the Cr–Cr pairs at 7.84 Å and in none at 7.97 Å. The spins form alternating (100) layers, 6.7 Å apart. With its spins parallel, the net moment is 3.00 μB per formula unit, which counts the spin outside the spheres too.", "This is the lowest state found from four collinear starts. The list's distances and energies, per Cr, are from rougher runs with fewer k-points, on the structure to which parallel spins first relaxed. With the two compared states relaxed and with the full k-points, this state lies 2.4 meV per Cr below parallel spins.", "Parallel spins gain 36 meV per Cr by a distortion that changes the crystal's symmetry, to which an opposed order led, and the comparison allows for that.", "The ground state's band edges weren't searched for again with spin–orbit coupling, so its gap with that may be too wide."]}}